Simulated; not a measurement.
{"formula": "Rb2SrNp2O7", "space_group": "I4/mmm", "property": "effective masses", "method": {"name": "r²SCAN without spin–orbit coupling or phonons, as the bare bands' conductivity masses, averaged over each edge's carriers at 300 K", "program": "The DFT code and BoltzTraP2 26.3.1", "known_error": "We have no test on magnets or on f bands, whose masses depend strongly on the functional."}, "notes": ["A carrier's mass is the harmonic mean over directions.", "The distance to the next band is the least at one k-point, among the states within 0.1 eV of the edge.", "The moments are held in their order, which a real crystal may have lost at 300 K. Another order, even of nearly the same energy, can halve or double a heavy mass.", "Values are capped at 50 mₑ. A heavier mass is only rough, and the interpolation's noise can make it far too light.", "In reality an actinide's 5f bands are much changed by spin–orbit coupling and by correlation, which are left out, so the figures for any edge that is made of them are only a rough guide.", "Coordinates of k are in the reciprocal axes of the conventional cell.", "The remaining notes are on the crystal's structure and ground state.", "A partly filled 5f shell has several states in r²SCAN, and a calculation can end in one that is up to 0.1 eV per atom above the lowest, with another gap and another ranking of the magnetic orders.", "The ground state's moments on neptunium are the spins alone, without the orbital moments that spin–orbit coupling brings. The real moments on neptunium, and their order, may be quite different, or they may vanish.", "r²SCAN puts the filled 5f levels of neptunium too high and the empty ones too low, so the real gap may be much wider than r²SCAN's, as it was by 1.5 to 2 eV in our tests of three dioxides.", "With spin–orbit coupling a gap in r²SCAN is usually too narrow, so it needn't be nearer the real one than the gap without.", "r²SCAN can choose the wrong magnetic order, or give one to a crystal that really has none."], "caution": "Some of these results are doubtful; see the notes after them.", "values": {"electron_mass_mₑ": 2.4, "electron_masses_by_direction_mₑ": {"in the ab plane": 1.6, "along c": "over 50"}, "electron_density_of_states_mass_mₑ": 5.3, "effective_density_of_conduction_states_at_300_K_per_cm3": 3e+20, "conduction_bottom_at": "zone-boundary point k = (0.5, 0.5, 0)", "distance_to_the_next_conduction_band_of_its_spin_eV": 0.0, "hole_mass_mₑ": 3.0, "hole_masses_by_direction_mₑ": {"in the ab plane": 2.0, "along c": "over 50"}, "hole_density_of_states_mass_mₑ": 3.6, "effective_density_of_valence_states_at_300_K_per_cm3": 1.7e+20, "valence_top_at": "Γ", "distance_to_the_next_valence_band_of_its_spin_eV": 0.82}, "structure": {"cell": {"a": 4.338, "c": 22.411}, "sites": [["Rb", "4e", 0, 0, 0.1907], ["Sr", "2a", 0, 0, 0], ["Np", "4e", 0, 0, 0.4057], ["O", "2b", 0, 0, 0.5], ["O", "4e", 0, 0, 0.3182], ["O", "8g", 0, 0.5, 0.0826]], "relaxed_in": "r²SCAN", "starting_structure": "a calculated one from the Alexandria database"}, "ground_state": {"method": "r²SCAN", "program": "dft", "energy_above_hull_meV_per_atom": 52, "magnetic_order": "antiferromagnetic"}, "notes_on_the_results": {"notes": ["Spin–orbit coupling, which is left out, takes much of r²SCAN's gap, so the real masses may be far from these, and even several times lighter.", "Electrons, whose edge lies at the zone-boundary point k = (0.5, 0.5, 0): 1.61 mₑ in the ab plane and over 20000 along c, with a harmonic mean of 2.41. Their density-of-states mass, with all bands and valleys, is 5.28 mₑ. Two bands of one spin meet at the edge, to within 5 meV.", "Holes, whose edge lies at Γ: 1.98 mₑ in the ab plane and over 100000 along c, with a harmonic mean of 2.96. Their density-of-states mass, with all bands and valleys, is 3.63 mₑ. At the edge's own wavevector, the next band of its spin lies 0.93 eV lower. Among the states within 0.1 eV of the edge, that vertical distance falls to about 0.82 eV.", "HSE06 puts the valence top at zone-boundary point k = (0, 0, 1), so the holes' masses may differ from these.", "The gap of these bands, 0.14 eV, is well under HSE06's, 2.40, so their edges may be other states than the real ones, or have other shapes."]}, "run_times": {"this_property": ["r²SCAN single point with band energies, 5 runs (12 atoms, 243 k-points, spin-polarised): from 59 s (bands at 119 k-points) to 2.0 min (bands at 320 k-points) on 16 vCPUs (Intel Xeon), summing to 7.0 min.", "r²SCAN single point with band energies (12 atoms, 243 k-points, bands at 1 k-point, spin-polarised): 2.2 min on 4 vCPUs (Intel Xeon).", "BoltzTraP2, band interpolation and Boltzmann transport (12 atoms, 6 bands, 263 irreducible k-points): 3 s on 4 vCPUs (AMD EPYC).", "Together these used 2.0 vCPU-hours."]}}